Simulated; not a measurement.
{"formula": "Mg(OH)2", "space_group": "P-3m1", "property": "band gap", "method": {"name": "HSE06, without phonons or spin–orbit coupling, but for the values that name the coupling", "program": "dft"}, "caution": "The crystal's structure or ground state is in some doubt; see the notes after the results.", "structure": {"cell": {"a": 3.134, "c": 4.612}, "sites": [["Mg", "1a", 0, 0, 0], ["O", "2d", "1/3", "2/3", 0.2249], ["H", "2d", "1/3", "2/3", 0.4333]], "relaxed_in": "r²SCAN+rVV10", "starting_structure": "a measured one from the Crystallography Open Database"}, "values": {"band_gap_eV": 6.45, "gap_type": "direct", "valence_top_at": "Γ", "conduction_bottom_at": "Γ", "least_direct_gap_eV": 6.45, "band_gap_with_spin_orbit_eV": 6.44}, "ground_state": {"method": "r²SCAN+rVV10", "program": "dft", "energy_above_hull_meV_per_atom": 0, "band_gap_eV": 5.25, "magnetic_order": "none"}, "notes_on_the_results": {"notes": ["The gap with spin–orbit coupling is HSE06's, less the 0.01 eV that the coupling takes from the gap in r²SCAN on this structure.", "The remaining notes are on the crystal's structure and ground state.", "Learned potentials relaxed some other structures of this formula and put them higher, and DFT didn't calculate them, so one may still be lower."], "on_the_method": {"known_error": "In our tests on 19 crystals other than halides to which it gave over 6 eV, HSE06 missed the measured gap, mostly an edge of absorption, by 0.65 eV on average, and was usually too narrow."}}, "run_times": {"this_property": ["HSE06 single point (5 atoms, 144 k-points): 13 s on 16 vCPUs (Intel Xeon).", "r²SCAN single point, 2 runs (5 atoms): 4 s (288 k-points) and 5 s (1,176 k-points) on 4 vCPUs (AMD EPYC).", "r²SCAN single point with band energies, 2 runs (5 atoms, 288 k-points): 3 s (bands at 4 k-points) and 5 s (bands at 192 k-points) on 4 vCPUs (AMD EPYC).", "r²SCAN+SOC single point with band energies (5 atoms, 288 k-points, with a search for the band edges over many further k-points): 7 s on 4 vCPUs (AMD EPYC).", "Together these used 5.1 vCPU-minutes.", "Of these, the runs added for a study of the band edges with spin–orbit coupling (methods run: r²SCAN, r²SCAN+SOC) used 96 vCPU-seconds.", "A calculation may also rest on runs that weren't added for it."]}}